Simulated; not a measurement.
{"formula": "Ca6MoO8", "space_group": "I4/mmm", "property": "core-level shift in X-ray photoemission", "of": {"line": "Mo 3d", "reference": "molybdenum, in space group 229"}, "method": {"name": "r²SCAN without a U or spin–orbit coupling, with a core electron lifted to the lowest empty level on one atom in a supercell of 60 atoms, and the valence electrons relaxed (ΔSCF). Our own script subtracts the reference crystal's result", "program": "VASP 6.6.1, with our DFT code and pydefect 0.10.1 for a charged supercell's images", "known_error": "Our only tests on magnets were ten lines of Fe, Co, Ni, NiO, Co₃Sn₂S₂, CuBi₂O₄ and VN (to which r²SCAN gives moments), of which divalent Cu's lay 1.9 eV below the measured one with the electron lifted as here, and the others from 0.7 below to 0.4 above, while in ionic oxides without moments most lines were about 1 eV too high."}, "notes": ["Counted from the valence band's top, as the known error's measurements of such crystals are too, a shift tells as much of that top as of the atom's charge. Counted from the Fermi level, as most spectra are, the line would lie higher by up to that top's real distance from the conduction band. The top is r²SCAN's, whose error differs between kinds of state, so a small shift between two crystals with unlike tops may be the functional's.", "A positive shift is a higher binding energy than the reference's. The initial-state part is from the level's depth in the ground state, and the screening part is positive where the hole is screened less well than in the reference. Satellites, vibrations and surfaces are left out.", "The reference was calculated at its measured structure.", "The remaining notes are on the crystal's structure and ground state.", "The gap in r²SCAN+U may be too narrow, but a U on Mo or W can also open a gap in a crystal that is really a metal.", "r²SCAN+U can choose the wrong magnetic order, or give one to a crystal that really has none.", "With a U, an order of the d orbitals can distort a crystal far more than it really does."], "structure": {"cell": {"a": 6.682, "c": 9.524}, "sites": [["Ca", "4c", 0, 0.5, 0], ["Ca", "8f", 0.25, 0.25, 0.25], ["Mo", "2a", 0, 0, 0], ["O", "4d", 0, 0.5, 0.25], ["O", "4e", 0, 0, 0.225], ["O", "8h", 0.2166, 0.2166, 0]], "relaxed_in": "r²SCAN+U (U = 2.7 eV on Mo)", "starting_structure": "a calculated one from the Alexandria database"}, "values": {"binding_energy_from_the_valence_band_top_eV": 228.41, "binding_energy_shift_eV": 0.51, "initial_state_part_eV": 0.83, "screening_part_eV": -0.31, "counted_from": "the valence band's top", "reference_counted_from": "the Fermi level"}, "ground_state": {"method": "r²SCAN+U", "program": "our DFT code", "energy_above_hull_meV_per_atom": 9, "magnetic_order": "antiferromagnetic"}, "notes_on_the_results": {"notes": ["The spins were started in the crystal's antiferromagnetic order, but without its U. The reference, molybdenum, is calculated with no moments allowed, so any shift includes what the moments themselves do. The calculated moment on Mo, if it is real, would split the line into a multiplet. That is left out, since the level is averaged over both spins, so a spectrum's tallest peak may lie elsewhere. The hole changes its atom's valence moment from 1.1 to 1.7 μB. A real line then has satellites, and this is the energy of its best screened part.", "In r²SCAN, whose gaps are usually too narrow, the hole pulls an empty level down to the valence band, and electrons fall into it. That makes the energy less sure than usual. With the core electron taken out, the supercell's charge then spreads through that band, and a point charge's correction for its periodic images doesn't apply. So the energy is a neutral supercell's, in which the core electron stays, and which has no such correction. That stands for photoemission with the lowered level filled, since taking an electron from the valence band's top, far from the hole, costs nothing on this scale. If a real hole pulls such a level down too, its line has satellites, and this is the energy of its best screened part.", "The level's depth is from the crystal's own cell, and the screening part from two runs of the supercell with the same settings, with the hole and without. There the hole's atom is a species of its own, and the others may have softer PAW files. The neutral supercell was run beside a charged one, and is taken since its energy is lower than that one's with the correction. Its valence band's top is placed by a further run of the crystal's own cell, with the other atoms' PAW files.", "The remaining notes are on the crystal's structure and ground state.", "The crystal's structure is within 0.1 Å of space group Fm-3m.", "The crystal's relaxation began in space group Fm-3m with 15 atoms in the primitive cell, and didn't keep that symmetry."]}, "run_times": {"this_property": ["Our DFT code, PBEsol+U DFPT permittivity and Born charges with their ground state (30 atoms, 72 k-points, further k-points of its own for the field's response, spin-polarised): 81 s on 16 vCPUs (AMD EPYC).", "pydefect, image-charge correction: 3 s on 4 vCPUs (AMD EPYC).", "Its runs, timed or not, include those on its reference."]}}